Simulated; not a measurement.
{"formula": "NaEuTi2O6", "space_group": "Pmn2_1", "property": "electric field gradients and quadrupole couplings", "method": {"name": "r²SCAN", "program": "dft", "known_error": "In our tests on 74 crystals, none a known magnet or with a U, 83 quadrupole couplings lay typically 10% from the measured ones, but small ones can be far off, and in four salts with nearly degenerate d orbitals Fe's Mössbauer splittings were mostly 1.6 to 3 times too large."}, "notes": ["The gradients are for atoms at rest. Vzz is the tensor's principal value of largest size. A coupling is the size of eQVzz/h, for the isotope's tabulated quadrupole moment Q (Stone, IAEA, INDC(NDS)-0833, 2021). A site's number counts its element's sites in the structure's order.", "Spin–orbit coupling is left out, which can move the gradients at and beside Eu. In our tests it moved some heavy elements' by next to nothing, and Bi's in Bi₂Se₃ by over half.", "The gradients are those of the magnetic state, whose order, uneven filling of the orbitals or slight distortion can give a site a gradient or an asymmetry that the structure's symmetry forbids. Where it makes a site's atoms differ, the largest is given. An NQR line leaves out the hyperfine field of that order, which would split it.", "The remaining notes are on the crystal's structure and ground state.", "r²SCAN puts Eu's filled 4f levels too high, which narrows the gap of a compound of divalent Eu or closes it, and its volume can be 5% too small. It also binds trivalent Eu too weakly, by about 0.6 eV for each Eu atom beyond its usual error, in our test against measurement.", "Beside the open 4f shell of trivalent Ce, Eu or Yb, the gap in r²SCAN usually opens at the 4f levels, and was 4 to 8 times too narrow in our tests on five oxides.", "r²SCAN can choose the wrong magnetic order, or give one to a crystal that really has none."], "caution": "Some of these results are doubtful; see the notes after them.", "structure": {"cell": {"a": 7.655, "b": 5.451, "c": 5.353}, "sites": [["Na", "2a", 0, 0.2239, 0], ["Eu", "2a", 0, 0.7001, 0.496], ["Ti", "4b", 0.2477, 0.2394, 0.4898], ["O", "2a", 0, 0.2655, 0.5651], ["O", "2a", 0, 0.7701, 0.925], ["O", "4b", 0.2102, 0.9476, 0.3058], ["O", "4b", 0.2196, 0.4571, 0.2149]], "relaxed_in": "r²SCAN", "starting_structure": "a calculated one from the Alexandria database"}, "values": {"sites": {"Na": {"Vzz_1e21_V_per_m2": 0.68, "asymmetry": 0.9, "Vzz_axis": "at 52° to its shortest bond (to O)", "isotope": "23Na", "quadrupole_coupling_size_MHz": 1.71, "highest_NQR_line_MHz": 0.966}, "Eu": {"Vzz_1e21_V_per_m2": null}, "Ti": {"Vzz_1e21_V_per_m2": 1.15, "asymmetry": 0.49, "isotope": "49Ti", "quadrupole_coupling_size_MHz": 6.86, "highest_NQR_line_MHz": 1.43}, "O1": {"Vzz_1e21_V_per_m2": -2.77, "asymmetry": 0.05, "isotope": "17O", "quadrupole_coupling_size_MHz": 1.71, "highest_NQR_line_MHz": 0.513}, "O2": {"Vzz_1e21_V_per_m2": -2.38, "asymmetry": 0.02, "isotope": "17O", "quadrupole_coupling_size_MHz": 1.47, "highest_NQR_line_MHz": 0.442}, "O3": {"Vzz_1e21_V_per_m2": -1.85, "asymmetry": 0.9, "isotope": "17O", "quadrupole_coupling_size_MHz": 1.14, "highest_NQR_line_MHz": 0.307}, "O4": {"Vzz_1e21_V_per_m2": -3.2, "asymmetry": 0.3, "isotope": "17O", "quadrupole_coupling_size_MHz": 1.98, "highest_NQR_line_MHz": 0.584}}}, "ground_state": {"method": "r²SCAN", "program": "dft", "energy_above_hull_meV_per_atom": 25, "magnetic_order": "ferromagnetic"}, "notes_on_the_results": {"notes": ["In 10²¹ V/m², Vzz comes out as −11.9 (asymmetry 0.70) at Eu. That isn't given as a value, since the f shell isn't half full, and this calculation can't be relied on for which of its orbitals are filled.", "Where the asymmetry is near 1, Vzz's sign and axis say little.", "The remaining notes are on the crystal's structure and ground state.", "The crystal lies 25 meV per atom above another structure of this formula, one from our own calculations in space group Pmc2_1.", "Its Eu has a moment of about 6 μB, which marks it as trivalent, or nearly so. The real trivalent ion has no moment in its ground state, since its orbital moment, which is left out here, cancels its spin. r²SCAN also puts its one empty majority-spin 4f level at or just above the Fermi level, which closes any real gap or makes it far too narrow."]}, "run_times": {"this_property": ["r²SCAN single point with electric field gradients (20 atoms, 192 k-points, spin-polarised): 2.5 min on 16 vCPUs (Intel Xeon)."]}}